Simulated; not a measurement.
{"material": "amorphous N₅₀Si₅₀ at 2.854 g/cm³", "nominal_atomic_percent": {"N": 50.0, "Si": 50.0}, "how_its_cells_were_made": "Learned potentials (NEPs) cooled 6 melts of about 100 atoms (starting temperature 4100 to 4500 K) at 7.6 to 120 K/ps, at the stated density. Of several coolings of each, the amorphous one of lowest energy was annealed by the learned potential PET-MAD. The amorphous ones were 6 from NEP89. VASP, in r²SCAN+rVV10 without spin, then relaxed each glass's atoms at 0 K. Springs hindered gas molecules from forming while it was hot. The density is an input. So fast a quench leaves far more dangling bonds than a real film has, and the composition may really crystallise or unmix.", "cell": "Number 4 of 6. One cell's values scatter about the glass's.", "atoms_in_the_cell": {"N": 50, "Si": 50}, "structure": {"method": "A learned potential's quench, last relaxed in r²SCAN+rVV10 by our DFT code.", "cubic_cell_side_angstrom": 10.698, "positions_angstrom": {"N": [[8.87, 9.14, 7.51], [7.27, 5.74, 5.85], [8.12, 3.72, 7.78], [6.41, 6.54, 1.88], [6.54, 8.66, 6.14], [1.13, 2.45, 0.58], [5.83, 3.49, 0.15], [5.27, 0.51, 5.94], [6.19, 0.91, 1.44], [0.16, 6.16, 3.55], [2.01, 4.99, 1.35], [2.81, 0.21, 6.3], [1.4, 2.27, 5.61], [4.62, 0.97, 9.98], [4.04, 6.23, 10.49], [7.92, 0.9, 6.92], [2.51, 6.65, 8.27], [3.99, 2.46, 4.77], [0.86, 5.14, 6.25], [9.79, 0.65, 9.31], [6.66, 2.92, 5.43], [4.12, 2.56, 7.63], [6.87, 9.53, 3.69], [0.12, 3.08, 8.06], [4.08, 9.0, 4.46], [2.1, 7.15, 5.29], [7.82, 4.26, 3.45], [0.91, 8.83, 8.8], [9.56, 1.27, 1.37], [3.6, 9.08, 9.41], [9.12, 3.49, 10.47], [10.11, 7.54, 6.14], [5.2, 4.97, 3.93], [1.77, 7.59, 0.45], [0.04, 0.5, 7.09], [3.7, 4.95, 6.29], [3.3, 3.56, 9.89], [1.64, 1.08, 3.09], [10.23, 9.28, 0.69], [1.49, 8.94, 3.03], [2.28, 4.08, 3.81], [9.73, 10.32, 3.64], [3.57, 6.99, 2.65], [9.5, 3.17, 5.49], [1.96, 10.36, 0.58], [5.95, 9.84, 8.29], [5.99, 9.13, 0.23], [10.41, 3.71, 2.52], [3.5, 2.22, 1.47], [2.07, 0.97, 8.93]], "Si": [[6.99, 5.05, 7.37], [2.38, 5.99, 6.66], [3.85, 1.58, 6.33], [10.24, 8.11, 7.86], [6.78, 0.45, 2.98], [5.7, 1.71, 4.62], [1.23, 7.19, 9.46], [2.91, 6.46, 1.09], [8.59, 8.96, 3.75], [7.0, 6.02, 9.47], [5.05, 10.0, 9.75], [1.15, 8.99, 1.27], [9.2, 3.22, 3.74], [3.79, 4.33, 4.67], [7.49, 4.21, 0.16], [8.09, 2.63, 6.43], [4.76, 4.25, 7.55], [5.78, 8.44, 4.43], [8.5, 8.29, 5.97], [5.08, 1.95, 0.67], [2.07, 1.18, 1.39], [5.29, 8.42, 7.46], [6.58, 10.52, 6.89], [6.75, 4.58, 4.74], [0.45, 1.44, 8.52], [10.2, 2.81, 1.0], [8.95, 1.04, 2.97], [1.02, 4.81, 2.81], [2.09, 9.98, 9.52], [2.49, 3.48, 0.66], [6.83, 7.6, 0.48], [3.99, 9.73, 6.0], [7.22, 10.26, 0.81], [9.51, 4.01, 8.83], [1.16, 0.53, 5.88], [4.78, 4.67, 9.88], [0.77, 10.36, 3.8], [9.45, 6.91, 2.67], [0.45, 6.51, 5.22], [5.22, 6.55, 3.12], [9.35, 0.02, 0.16], [7.8, 5.39, 2.13], [0.32, 3.48, 6.34], [2.76, 7.99, 3.86], [9.24, 0.07, 7.74], [9.3, 7.8, 0.53], [3.48, 2.0, 9.12], [9.79, 6.35, 9.3], [2.22, 2.38, 4.1], [3.9, 7.32, 9.08]]}}, "density": {"method": "It's an input.", "g_per_cm3": 2.85}, "pressure": {"method": "The static pressure at that density, in r²SCAN+rVV10 by our DFT code.", "known_error": "It was within 1.5 GPa of VASP's in 19 films. It depends on the quench, and isn't a prediction of a deposited film's stress.", "gpa": -3.9}, "thermal_conductivity": {"method": "Calculated by the harmonic theory of Allen and Feldman, in r²SCAN+rVV10 without spin, by our plane-wave PAW DFT code. That relaxed the cell's atoms again at its volume, to 0.003 eV/Å, and found its force constants by perturbation theory, at 500 eV and the k-point (¼, ¼, ¼). They were interpolated to 4×4×4 wavevectors, with the long-ranged forces of the Born charges. A mode's diffusivity sums its couplings to the others by the heat flux, and we gave that sum's delta function a Gaussian's standard deviation of 1.7 meV, which is four spacings of the lower half of the modes. The modes have Bose–Einstein statistics, and the structure is frozen at every temperature. Anharmonicity, the long free paths of sound waves, any electrons' heat and a film's interfaces are left out.", "known_error": "It failed its check, and can read far too low. For 17 films of silicon nitride, silicon and carbon at room temperature, it gave a median 0.7 of the measured value, and 0.4 to 1.0 for eight in ten. It told them apart no better than one constant does. Hydrogenated silicon came out at a third of the measured value, and a bulk diamond-like carbon at under a tenth. Three carbon films read 0.8 to 1.5 at room temperature, and 0.4 to 0.9 at 100 K.", "cautions": ["Some of these results are doubtful; see the notes after them."], "at_300_k_w_per_m_k": 1.27, "along_x_y_and_z_at_300_k_w_per_m_k": [1.26, 1.22, 1.33], "by_temperature_w_per_m_k": {"100 K": 0.496, "150 K": 0.786, "200 K": 1.0, "250 K": 1.16, "300 K": 1.27, "400 K": 1.42, "500 K": 1.5, "600 K": 1.55}, "notes_on_the_results": {"cautions": ["In this cell, halving or doubling the Gaussian changes the value at 100 K by 18%."]}}, "dielectric_response": {"method": "Perturbation theory in r²SCAN+rVV10 by our DFT code, on a shifted 2×2×2 mesh, with the ions' part from the harmonic modes at Γ. One soft mode can dominate that part in a cell.", "known_error": "These weren't checked against measurements, and defect levels in a quenched cell's gap can inflate them. In 16 cells the electronic constant was a median 7% above that of a method in VASP, and the static one 11%.", "electronic_dielectric_constant": 6.1, "static_dielectric_constant": 11.4, "mean_born_charges_e": {"N": -2.77, "Si": 2.77}}, "run_times": ["r²SCAN+rVV10 relaxation, perturbation theory with a field and Allen–Feldman sums in our DFT code (100 atoms): 734 s on 16 vCPUs (AMD EPYC)."]}